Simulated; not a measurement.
{"formula": "PdTe2", "space_group": "P-3m1", "property": "optical response and colour of a metal", "method": {"name": "r²SCAN+rVV10", "program": "dft", "known_error": "In our tests on 21 metals, its reflectance near 633 nm missed the measured one by 4 percentage points in the median, but by 19 to 28 in copper, TiN and AuAl₂, and in an earlier test by 38 in VN."}, "notes": ["The spectrum is that of independent particles, without local fields or spin–orbit coupling. The free electrons' damping isn't calculated, but taken as 0.1 eV. The transitions between bands are smeared by 0.1 eV, and their lifetimes, which would smooth peaks and dips, are left out.", "A reflectance is a flat surface's at normal incidence, and the colour is that of its mirror reflection in daylight. They and ε are means over polarisations. The film is free-standing and has that mean ε, and the sunlight is AM1.5G. The sphere is far smaller than the wavelength, and a value for a range is a mean over photon energy.", "Local fields would change ε most for light polarised perpendicular to its layers.", "The lowest plasmon is taken as the first energy at which ε₁ rises through zero with an ε₂ under 2, or under 5 if that zero is sharp. The strongest peak of energy loss can lie far higher. Over 8 eV ε₁ often grazes zero, so the plasmon can be many eV wide, and another zero could have counted. Its energy hasn't been tested against measurement."], "structure": {"cell": {"a": 4.052, "c": 5.162}, "sites": [["Pd", "1a", 0, 0, 0], ["Te", "2d", "1/3", "2/3", 0.2658]], "relaxed_in": "r²SCAN+rVV10", "starting_structure": "a measured one from the Crystallography Open Database"}, "values": {"unscreened_plasma_energy_of_free_electrons_eV": 5.64, "least_unscreened_plasma_energy_over_polarisations_eV": 5.29, "polarisation_of_plasmon_and_onset": "none, as they are those of the mean ε", "lowest_plasmon_eV": 18.69, "interband_onset_eV": null, "reflectance_percent": {"450 nm": 74, "550 nm": 79, "633 nm": 78, "650 nm": 78}, "permittivity_at_633_nm": {"ε1": -24, "ε2": 22}, "interband_ε2": {"0.5 eV": 82, "0.75 eV": 57, "1 eV": 46, "1.25 eV": 42, "1.5 eV": 43, "2 eV": 21, "3 eV": 6.2, "5 eV": 3.5}, "plasmonic_quality_−ε1/ε2_at_633_nm": 1.1, "colour_CIELAB": {"L*": 91, "a*": -1, "b*": 3, "C*": 3}, "sunlight_absorbed_by_an_opaque_piece_percent": 25, "daylight_through_a_10_nm_film_percent": 21, "width_of_hyperbolic_range_eV": 0.0, "absorption_of_a_small_sphere_in_water_um2_per_um3": {"400 to 700 nm": 14, "700 to 1350 nm": 2.9}, "mean_interband_ε2_from_800_to_2500_nm": 52}, "measured": ["The measured plasma energy is about 4.5 eV, in the basal plane, at a low temperature, from the optical conductivity's spectral weight, on a single crystal (van Heumen et al., arXiv:1911.08733, 2019).", "Measured: plasma energy 4.5 eV (in the basal plane, 10 K, infrared reflectivity)."], "ground_state": {"method": "r²SCAN+rVV10", "program": "dft", "energy_above_hull_meV_per_atom": 0, "magnetic_order": "none"}, "notes_on_the_results": {"notes": ["The free electrons' plasma energy is 5.64 eV (5.8 across c and 5.3 along c). The mean ε₁ first rises through zero at 5.19 eV, but with an ε₂ of 3.5 that is too damped to count as a plasmon. With such a loss a zero counts only if its width is under a fifth of its energy, and this one's is 3.74 eV. The lowest zero that is sharp, or has little loss, is the plasmon at 18.69 eV.", "Up to 8 eV, the mean ε₂ of the transitions between bands has a local peak of 5.4 at 7.0 eV. It is already over 1 at 0.3 eV, the lowest energy that is looked at, so no onset is given. A clear window, in which it stays under 1 just above the plasmon, is looked for only where the plasmon lies under 5 eV.", "At 633 nm, depending on the polarisation, it reflects 80% across c and 74% along c, a contrast of 6 points.", "Between 0.5 and 5 eV, a small sphere of it in water absorbs with its most prominent peak at 4.24 eV, where its cross-section for each volume is 114 μm² per μm³ and ε is −2.2 + 2.9i for the polarisation that absorbs most. The sphere's plasmon needs ε₁ near −3.5 and a small ε₂.", "From 4.73 eV to 6.81 eV, ε₁ is negative for one polarisation and positive for another, and that is the widest of several such stretches. But to count as hyperbolic it has to be larger in size than ε₂ in both, and no such range is 0.05 eV wide. Within that stretch it comes nearest at 5.37 eV, where ε is 0.92 + 3.7i across c and −0.82 + 3.3i along c."]}, "run_times": {"this_property": ["r²SCAN+rVV10 single point with independent-particle optics (3 atoms, 972 k-points, 27 empty bands): 4.4 min on 4 vCPUs (AMD EPYC)."]}}